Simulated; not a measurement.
{"formula": "Ag2ZnMnO4", "space_group": "P2/m", "property": "orbital make-up of the electronic states", "method": {"name": "r²SCAN+U (U = 1.7 eV on Mn), with Löwdin's projections of the states", "program": "our DFT code", "known_error": "In our tests on eleven compounds of Cr to Ni, VASP's U, which acts on other orbitals than our DFT code's, gave the d states 1 to 9 points more of the valence edge, in one made the lowest empty state another band's, and moved the d states' centre up by up to 0.4 eV and the anion's p down by up to 0.6 in the five where those were compared, while another choice of orbitals often changes a share by 10 to 60% of itself."}, "notes": ["Our DFT code projects the states on free atoms' orbitals, made orthogonal by Löwdin's method, and our own script averages over energy, so counts and shares are approximate.", "A shell's centre is the mean energy of the middle 80% of its filled states, over all its element's atoms, and its marks are the means around their 10% and 90% points. Its count includes its share of the bonds, so a formally empty shell has one too.", "What a shell has below the lowest energy that is counted, as in the 2s bands of N, O and F, is left out, so its count can be short.", "In our tests against measurement (in arXiv:1505.05245 and arXiv:2007.11150), r²SCAN put the d states of Zn and Cd 1.6 to 3.2 eV too high.", "Energies are from the valence-band top, and states are counted down to −12 eV, or −17 for Zn 3d. A shell may have gaps between its marks, so its centre is a mean and needn't be a level. Weight in a distant band can pull a mark far out, and the centre too.", "The U lowers the filled states of the shell that it acts on and raises the empty ones, so these figures depend on its size.", "The shares of the highest filled and the lowest empty state are means over any states that are degenerate with them. Those within 0.3 eV can differ, since a flatter band nearby can outweigh that state.", "The rest of the states lies in shells that aren't named, such as most elements' outer s, or in no orbital, as between the atoms. Most metals' empty p shells aren't projected on, so their neighbours' counts and shares take in part of that weight.", "The remaining notes are on the crystal's structure and ground state.", "In our tests on oxides, the gap in r²SCAN with a U missed measured ones by 0.5 eV on average, and was about as often too wide as too narrow.", "r²SCAN+U can choose the wrong magnetic order, or give one to a crystal that really has none."], "structure": {"cell": {"a": 5.283, "b": 2.961, "c": 6.43, "beta": 106.79}, "sites": [["Ag", "1a", 0, 0, 0], ["Ag", "1e", 0.5, 0.5, 0], ["Zn", "1f", 0, 0.5, 0.5], ["Mn", "1g", 0.5, 0, 0.5], ["O", "2m", 0.136, 0, 0.3385], ["O", "2n", 0.4173, 0.5, 0.6634]], "relaxed_in": "r²SCAN+U (U = 1.7 eV on Mn)", "starting_structure": "a calculated one, made by putting other elements into a structure from the Materials Project or the Crystallography Open Database and relaxing it with the learned potential PET-OMat"}, "values": {"filled_shells": {"Ag 4d": {"electrons_per_atom": 9.7, "centre_eV": -3.66, "lower_mark_eV": -5.3, "upper_mark_eV": -1.9}, "Zn 3d": {"electrons_per_atom": 9.9, "centre_eV": -4.84, "lower_mark_eV": -6.1, "upper_mark_eV": -2.7}, "Mn 3d": {"electrons_per_atom": 4.8, "centre_eV": -4.82, "lower_mark_eV": -7.0, "upper_mark_eV": -2.3}, "O 2p": {"electrons_per_atom": 5.1, "centre_eV": -3.9, "lower_mark_eV": -6.6, "upper_mark_eV": -1.1}}, "shares_within_0.3_eV_of_the_valence_band_top_percent": {"O 2p": 59, "Ag 4d": 21, "Zn 3d": 10, "Mn 3d": 4, "the rest": 6}, "shares_within_0.3_eV_of_the_conduction_band_bottom_percent": {"Mn 3d": 46, "O 2p": 32, "Ag 4d": 5, "the rest": 17}, "shares_of_the_highest_filled_state_percent": {"O 2p": 43, "Ag 4d": 34, "Mn 3d": 10, "Zn 3d": 6, "the rest": 7}, "shares_of_the_lowest_empty_state_percent": {"Mn 3d": 47, "O 2p": 31, "Ag 4d": 2, "Zn 3d": 1, "the rest": 19}}, "ground_state": {"method": "r²SCAN+U", "program": "our DFT code", "energy_above_hull_meV_per_atom": 0, "magnetic_order": "antiferromagnetic"}, "run_times": {"this_property": ["Our DFT code, r²SCAN+U single point with density of states (16 atoms, 200 k-points, 912-point k-mesh for the density of states, spin-polarised): 52 s on 16 vCPUs (AMD EPYC)."]}}